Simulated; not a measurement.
{"formula": "BaSe", "space_group": "Fm-3m", "property": "dielectric response", "method": {"name": "r²SCAN perturbation theory for the field, and r²SCAN+rVV10 finite displacements for the vibrations, at 0 K", "program": "dft", "known_error": "In our tests against measurements, in r²SCAN, electronic permittivities of main-group and closed-shell compounds were typically 4% too high (65 crystals), and static ones under 20 were 4% off (85, mostly measured at room temperature)."}, "notes": ["The indices and the reflectance, at normal incidence, hold well below the gap and above the vibrations, and the polarisability is by Clausius and Mossotti's relation.", "The listed frequencies are harmonic, at Γ and transverse, with each degenerate set given once. Stability away from Γ wasn't calculated.", "The remaining notes are on the crystal's structure and ground state.", "The gap in r²SCAN+rVV10 is typically 20 to 30% too narrow, by our tests."], "structure": {"cell": {"a": 6.608}, "sites": [["Ba", "4a", 0, 0, 0], ["Se", "4b", 0.5, 0.5, 0.5]], "relaxed_in": "r²SCAN+rVV10", "starting_structure": "a measured one from the Crystallography Open Database"}, "values": {"static_permittivity": 11.9, "electronic_permittivity": 4.79, "ionic_permittivity": 7.07, "refractive_index": 2.19, "principal_refractive_indices": [2.189, 2.189, 2.189], "birefringence": 0.0, "reflectance_below_the_gap": 0.139, "electronic_polarisability_Å3_per_formula_unit": 9.62, "static_permittivity_tensor": [[11.9, 0, 0], [0, 11.9, 0], [0, 0, 11.9]], "electronic_permittivity_tensor": [[4.79, 0, 0], [0, 4.79, 0], [0, 0, 4.79]], "born_charges_e": [{"site": "Ba", "mean": 2.54}, {"site": "Se", "mean": -2.54}], "infrared_active_frequencies_cm-1": [111], "permittivity_that_each_adds": [7.07], "other_optical_frequencies_cm-1": [], "highest_polar_longitudinal_frequency_cm-1": 175}, "measured": ["The measured highest infrared-active phonon that isn't an LO mode is 100 cm⁻¹, by infrared reflection, on a single crystal (quoted by Rakesh Roshan et al., arXiv:2110.13857, 2021).", "The measured static permittivity is 10.7, from infrared reflection spectra, on a single crystal (quoted by Petousis et al., Scientific Data, 2017).", "A measured frequency includes anharmonicity, which a harmonic one leaves out, and a mode that the measurement doesn't see can lie higher.", "A static permittivity can change greatly with temperature where a phonon is soft.", "Measured: electronic permittivity 4.97 (rock-salt).", "Measured: highest zone-centre phonon 100 cm⁻¹ (infrared reflection TO mode).", "Measured: refractive index 2.268 (B1, at 589 nm).", "Measured: refractive index 2.268 (cubic, at 589 nm, 298 K).", "Measured: zone-centre LO phonon 156 cm⁻¹."], "ground_state": {"method": "r²SCAN+rVV10", "program": "dft", "energy_above_hull_meV_per_atom": 0, "magnetic_order": "none"}, "notes_on_the_results": {"notes": ["The ions' part of the static permittivity comes from the vibration at 111 cm⁻¹, whose kinetic energy is 63% Se and 37% Ba.", "The structure's symmetry forbids piezoelectricity."]}, "run_times": {"this_property": ["r²SCAN+rVV10 finite-difference Γ-point phonons with their ground state (2 atoms, 6×6×6 k-mesh): 14 s on 4 vCPUs (Intel Xeon).", "r²SCAN DFPT permittivity and Born charges with their ground state (2 atoms, 6×6×6 k-mesh, 6×6×6 k-mesh for the field's response in a reduced basis): 19 s on 4 vCPUs (Intel Xeon).", "Together these used 2.2 vCPU-minutes."]}}